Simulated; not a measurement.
{"formula": "Zr2Cr3Mn", "space_group": "C2/m", "property": "electric field gradients and quadrupole couplings", "method": {"name": "r²SCAN", "program": "dft", "known_error": "In our tests on 74 crystals, none a known magnet or with a U, 83 quadrupole couplings lay typically 10% from the measured ones, but small ones can be far off, and in four salts with nearly degenerate d orbitals Fe's Mössbauer splittings were mostly 1.6 to 3 times too large."}, "notes": ["The gradients are for atoms at rest. Vzz is the tensor's principal value of largest size. A coupling is the size of eQVzz/h, for the isotope's tabulated quadrupole moment Q (Stone, IAEA, INDC(NDS)-0833, 2021). A site's number counts its element's sites in the structure's order.", "The gradients are those of the magnetic state, whose order, uneven filling of the orbitals or slight distortion can give a site a gradient or an asymmetry that the structure's symmetry forbids. Where it makes a site's atoms differ, the largest is given. An NQR line leaves out the hyperfine field of that order, which would split it.", "The remaining notes are on the crystal's structure and ground state.", "r²SCAN puts the magnetic metals Cr, Fe and Co too low in energy beside many of their compounds, so one that has been made can seem unstable, most of all where that element is among its competing phases.", "r²SCAN can give a metal moments that are too large, or that the real one lacks, and can choose the wrong order.", "r²SCAN's large moments on Cr made several metals' volumes over 5% too large in our tests."], "caution": "Some of these results are doubtful; see the notes after them.", "structure": {"cell": {"a": 8.769, "b": 5.373, "c": 5.32, "beta": 127.34}, "sites": [["Zr", "4i", 0.3749, 0, 0.6242], ["Cr", "2a", 0, 0, 0], ["Cr", "4e", 0.25, 0.25, 0], ["Mn", "2c", 0, 0, 0.5]], "relaxed_in": "r²SCAN", "starting_structure": "a calculated one from the Alexandria database"}, "values": {"sites": {"Zr": {"Vzz_1e21_V_per_m2": 1.55, "asymmetry": 0.1, "isotope": "91Zr", "quadrupole_coupling_size_MHz": 6.61, "highest_NQR_line_MHz": 1.98}, "Cr1": {"Vzz_1e21_V_per_m2": 1.84, "asymmetry": 0.66, "isotope": "53Cr", "quadrupole_coupling_size_MHz": 6.67, "highest_NQR_line_MHz": 3.57}, "Cr2": {"Vzz_1e21_V_per_m2": -2.22, "asymmetry": 0.63, "isotope": "53Cr", "quadrupole_coupling_size_MHz": 8.04, "highest_NQR_line_MHz": 4.28}, "Mn": {"Vzz_1e21_V_per_m2": -2.97, "asymmetry": 0.6, "Vzz_axis": "towards a neighbouring Cr", "isotope": "55Mn", "quadrupole_coupling_size_MHz": 23.7, "highest_NQR_line_MHz": 6.71}}}, "ground_state": {"method": "r²SCAN", "program": "dft", "energy_above_hull_meV_per_atom": 76, "magnetic_order": "ferrimagnetic"}, "notes_on_the_results": {"notes": ["By Löwdin's projections, Mn's d orbitals hold 5.66 electrons, and dxy + dx²−y² − (dxz + dyz)/2 − dz² is −0.06, with z along the axis of Vzz. These counts move charge from anions to cations, so they compare only between sites with like neighbours, and to about 0.03 electron. A positive imbalance makes Vzz more positive, but uneven p orbitals, which aren't counted, often outweigh it.", "At Zr, Cr1 and Cr2, a coarser mesh of k-points may change the gradient by up to a quarter, or by 0.04 × 10²¹ V/m² where it is small.", "The remaining notes are on the crystal's structure and ground state.", "The crystal's relaxation began in space group R-3m with 6 atoms in the primitive cell, and didn't keep that symmetry."]}, "run_times": {"this_property": ["r²SCAN single point with electric field gradients, 2 runs (6 atoms, spin-polarised): 76 s (2,000 k-points) and 2.4 min (16×16×16 k-mesh) on 16 vCPUs (AMD EPYC).", "r²SCAN single point (6 atoms, 1,024 k-points, spin-polarised): 61 s on 16 vCPUs (AMD EPYC).", "Together these used 75 vCPU-minutes."]}}